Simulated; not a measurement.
{"formula": "Na2Zn2TeO6", "space_group": "C2/m", "property": "band gap under pressure", "method": {"name": "r²SCAN, from cells of slightly less and more volume with the shape and atoms relaxed, at 0 K", "program": "our DFT code", "known_error": "In our tests of r²SCAN on nine mostly stiff crystals without moments, the gap's dE/d ln V was on average 1.0 eV from the measured one and its dE/dP 7 meV per GPa, though a soft crystal's error per GPa can be many times that."}, "notes": ["The slopes leave out spin–orbit coupling, which can change them.", "The remaining notes are on the crystal's structure and ground state.", "The gap in r²SCAN is typically 20 to 30% too narrow, by our tests."], "structure": {"cell": {"a": 5.393, "b": 9.011, "c": 5.789, "beta": 110.18}, "sites": [["Na", "4g", 0, 0.1791, 0], ["Zn", "4h", 0, 0.3362, 0.5], ["Te", "2c", 0, 0, 0.5], ["O", "4i", 0.2326, 0, 0.3078], ["O", "8j", 0.2172, 0.1568, 0.7]], "relaxed_in": "r²SCAN", "starting_structure": "a calculated one, made by putting other elements into a structure from the Materials Project or the Crystallography Open Database and relaxing it with the learned potential PET-OMat"}, "values": {"gap_slope_with_pressure_meV_per_GPa": 50.0, "gap_slope_with_log_volume_eV": -4.08, "least_direct_gap_slope_with_log_volume_eV": -4.05, "hydrostatic_bulk_modulus_GPa": 81.5}, "ground_state": {"method": "r²SCAN", "program": "our DFT code", "energy_above_hull_meV_per_atom": 0, "band_gap_eV": 2.69, "band_gap_with_spin_orbit_eV": 2.69, "magnetic_order": "none"}, "repeats": [{"of": "a calculation under pressure", "report": ["This is VASP's calculation of the response to pressure, in r²SCAN, after the crystal was relaxed again.", "Under pressure: with 2% less and more volume (steps of 0.02 in ln V), and the shape and atoms relaxed, the pressure changes by +1.75 and −1.56 GPa, which is a bulk modulus of 82.8 GPa.", "The r²SCAN gap changes by +82 meV when squeezed and by −81 meV when stretched, so dE/d ln V is −4.08 eV and dE/dP is 49.3 meV per GPa.", "The least direct gap changes by +81 meV when squeezed and by −80 meV when stretched, so its dE/d ln V is −4.04 eV and its dE/dP is 48.8 meV per GPa.", "In our tests in r²SCAN, its moduli then differed from our DFT code's by 3 to 7%.", "To allow for noise, this repeat takes a kink 1.5 times as large as a first run would. It may leave a strained cell's shape less fully relaxed, and doesn't refine its search for the band edges."], "run_times": {"this_calculation": ["The learned potential PET-OMat, finite-difference Hessian to precondition DFT's relaxation, 6 runs (11 atoms): 11 to 14 s each on 4 vCPUs (AMD EPYC), summing to 76 s."]}}], "notes_on_the_results": {"notes": ["With 2% less and more volume (steps of 0.02 in ln V), and the shape and atoms relaxed, the pressure changes by +1.71 and −1.55 GPa, which is a bulk modulus of 81.5 GPa. Each 1% of volume changes a by 0.31%, b by 0.13% and c by 0.54%, and the angles too.", "The r²SCAN gap changes by +81 meV when squeezed and by −82 meV when stretched, so dE/d ln V is −4.08 eV and dE/dP is 50.0 meV per GPa.", "The least direct gap changes by +81 meV when squeezed and by −81 meV when stretched, so its dE/d ln V is −4.05 eV and its dE/dP is 49.6 meV per GPa."]}, "run_times": {"this_property": ["Our DFT code, r²SCAN relaxation in a fixed cell, 7 runs (11 atoms, 294 k-points): from 8 s (2 steps) to 20 s (4 steps) on 16 vCPUs (Intel Xeon), summing to 89 s.", "Our DFT code, r²SCAN single point with band energies, 3 runs (11 atoms, 84 k-points): from 13 s to 31 s (both of those: bands at 73 k-points) on 4 vCPUs (Intel Xeon), summing to 75 s.", "Together these used 29 vCPU-minutes."]}}